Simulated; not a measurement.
{"material": "amorphous SiO₂/largely crystalline HfO₂ with an oxide layer of 75% Sc and 25% Ga", "family": "dipole layers between amorphous silica and largely crystalline hafnia", "design": {"dopant": "Ga", "codopant": "Sc", "share": 75}, "added_cations_1e14_per_cm2": {"Ga": 1.81, "Sc": 5.44}, "method": "Learned potentials made this structure. NEP89 quenched the two films, and PET-MAD relaxed them, and then, with every mass set to 25 u, melted the middle of the stack at 5000 K, held it at 3200 K for 4.5 ps, cooled it to 1400 K in 9 ps and then to 100 K, and relaxed it. r²SCAN at 500 eV (PAW, Γ point, dipole correction) then relaxed it for up to 12 steps, towards 0.12 eV/Å. Atoms tagged 0 stayed where the potentials put them, and those tagged 2 moved as one body. The undoped stacks' and crystalline oxides' values were calculated beforehand in the DFT code, with the same PAW files. A threshold shift is the vacuum step of a blank, which is the same stack with a layer of HfO₂, less this stack's.", "check_against_measurements": "This method missed its check: for six elements, differences between mean shifts were 0.32 V off, where 0.25 was allowed and predicting no change gives 0.44. That supports a large change's direction, and not its size. The other quantities are unchecked. No measured shift was compared for Ga. Measured with Sc alone, in other stacks: −0.05 V for a whole film of its oxide, with fixed charge taken out (Adachi et al., ECS Transactions 11(4), 157, 2007).", "limits": "There is no silicon channel, gate metal or fixed charge, and the layer was put at the interface by hand. The potentials have no explicit long-range electrostatics. PET-MAD's energies favour large dipoles more than r²SCAN's do, so it probably exaggerates differences between layers. The slab's free faces can set its gap. The melt's height is fixed by an assumed volume for each oxide, which the added thickness mostly repeats.", "note": "This is one small glass. Its step scatters from glass to glass by 0.6 to 1.2 V, depending on the layer, so only the mean of many is a prediction. A state's shares are as the DFT code divides it among the atoms, and another division would give other shares.", "zero_of_the_shifts": "The blank only adds HfO₂ to HfO₂, which should shift nothing, yet its vacuum step lies 0.26 ± 0.05 V from that of the stack with no layer, for an unknown cause. So the zero of these shifts is unsure by about that much, and those from the blank were mostly more negative than the measured ones. This layer's mean shift is negative from the blank and positive from the stack with no layer, so the calculation doesn't show which way it moves a threshold.", "threshold_shift_of_all_cells_V": {"mean": -0.206, "standard_error": 0.065, "cells": 125, "mean_from_the_stack_with_no_layer": 0.062}, "r2SCAN": {"vacuum_step_hafnia_less_silica_eV": -0.98, "slab_gap_eV": 3.926, "highest_filled_state_shares": {"O": 0.96, "Si": 0.0, "Hf": 0.04, "Sc": 0.0, "Ga": 0.0}, "lowest_empty_state_shares": {"O": 0.36, "Si": 0.01, "Hf": 0.33, "Sc": 0.27, "Ga": 0.03}, "threshold_shift_V": -0.545, "largest_force_left_eV_per_angstrom": 0.365, "dopants": {"Ga": {"effective_coordination_number": 4.16, "oxygen_bond_angstrom": 1.899, "share_of_its_oxygens_on_Si": 0.11, "share_of_its_oxygens_on_Hf": 1.0}, "Sc": {"effective_coordination_number": 4.47, "oxygen_bond_angstrom": 2.047, "share_of_its_oxygens_on_Si": 0.42, "share_of_its_oxygens_on_Hf": 0.75}}, "Si_O_Si_bridges": 42, "oxygens_on_one_Si": 12, "O_O_bonds": 0}, "structure_from_the_learned_potentials": {"cell_angstrom": [10.5, 10.5, 29.0], "elements": "O Si Si O O O Si O O O O Si O Si Si O Si Si O O O Si Si O O O O O O O O O Si O O O Si Si O O O Si O O O O Si O Si O Si O O O O Si O O Si Si O O Si Si O O Si O Si O O O Hf O O Hf O O Hf O O O Hf Hf Hf O O Hf O O Hf O O Hf O O O Hf O O O O O O Hf Hf O O O O O O O O O O O Hf Hf O O O O O O Hf Hf O O Hf O O Hf Hf Hf O O O O Hf O Hf Hf Hf O Sc Sc O Ga O O O O Sc O Sc O O O Sc O Sc O Ga", "tags": "11011110011110101111101110110111100101000000001100000110011111001001000012212211222112212211122211111112211121121222122111212212221122222111122111111111111111111111", "positions_angstrom": [[1.845, 2.678, 9.797], [2.028, 8.226, 9.598], [0.545, 3.571, 9.088], [3.219, 2.846, 15.0], [10.433, 4.327, 10.309], [9.518, 0.67, 14.148], [4.062, 3.213, 13.584], [4.433, 6.752, 5.502], [5.133, 9.379, 5.997], [8.034, 9.101, 10.276], [4.829, 5.472, 9.724], [7.931, 5.603, 11.091], [3.164, 5.786, 15.468], [8.955, 9.348, 7.138], [4.531, 9.255, 14.159], [5.259, 4.156, 5.557], [0.57, 7.835, 12.227], [8.011, 8.282, 11.672], [1.113, 6.325, 12.497], [4.581, 2.137, 9.933], [7.503, 1.482, 12.814], [8.358, 6.497, 8.392], [3.846, 9.985, 11.251], [5.116, 4.141, 16.627], [3.242, 3.183, 12.134], [4.256, 7.725, 7.939], [8.826, 6.404, 9.932], [8.731, 5.056, 12.35], [6.817, 6.023, 8.315], [5.091, 1.956, 13.538], [9.486, 7.852, 12.234], [5.111, 7.761, 14.487], [5.686, 0.918, 9.612], [9.848, 2.943, 8.114], [9.446, 10.3, 8.352], [2.865, 0.767, 11.35], [4.066, 5.213, 5.936], [3.114, 2.262, 10.741], [5.896, 3.523, 7.968], [5.955, 1.586, 6.042], [10.474, 4.151, 5.825], [6.244, 3.152, 6.422], [1.408, 8.662, 8.175], [2.59, 8.597, 5.934], [10.284, 9.016, 6.212], [8.441, 7.936, 7.712], [6.44, 1.226, 14.012], [9.388, 0.588, 11.159], [6.064, 0.06, 6.656], [7.864, 3.404, 6.235], [1.165, 8.214, 6.642], [2.559, 4.74, 5.488], [1.379, 4.453, 7.991], [7.321, 1.106, 9.619], [5.355, 10.39, 10.835], [1.242, 4.994, 6.439], [0.971, 6.608, 6.471], [2.5, 6.671, 9.52], [9.115, 1.253, 12.647], [8.59, 0.064, 9.807], [3.888, 9.239, 12.684], [7.087, 4.42, 10.322], [9.262, 3.897, 6.9], [3.867, 6.323, 8.728], [3.32, 9.068, 10.052], [5.434, 0.229, 8.156], [4.122, 8.143, 6.341], [0.998, 8.462, 10.82], [6.134, 4.733, 9.029], [9.126, 5.378, 7.542], [7.634, 10.082, 6.499], [3.843, 5.244, 7.534], [0.364, 2.542, 14.655], [5.395, 7.688, 21.696], [5.394, 10.411, 21.502], [0.46, 2.244, 18.205], [8.894, 7.687, 21.694], [7.146, 5.201, 23.457], [0.054, 7.815, 17.462], [6.396, 9.082, 19.192], [8.897, 10.411, 21.502], [0.144, 2.761, 23.507], [8.894, 3.908, 23.084], [8.748, 5.098, 16.024], [5.361, 0.233, 19.29], [3.644, 5.202, 23.457], [8.893, 2.437, 21.694], [5.181, 5.742, 15.408], [3.644, 8.01, 23.509], [7.144, 2.76, 23.512], [1.462, 6.383, 14.59], [10.422, 3.794, 19.338], [9.259, 1.229, 17.62], [8.896, 9.158, 23.086], [0.145, 8.01, 23.508], [0.145, 10.452, 23.459], [10.272, 6.394, 15.603], [1.725, 5.078, 19.458], [1.778, 5.928, 17.634], [8.93, 6.479, 17.686], [7.31, 6.45, 19.737], [7.967, 4.122, 17.709], [7.045, 1.617, 15.48], [0.144, 5.202, 23.457], [1.895, 3.908, 23.083], [8.858, 5.211, 19.363], [2.449, 3.468, 18.541], [1.432, 8.49, 18.742], [7.144, 10.45, 23.459], [3.616, 1.044, 19.953], [7.527, 9.113, 12.938], [8.896, 5.161, 21.499], [1.955, 0.858, 17.742], [1.895, 10.41, 21.502], [5.395, 5.162, 21.501], [5.395, 2.437, 21.696], [3.325, 6.445, 19.676], [5.395, 3.908, 23.084], [7.144, 6.573, 21.983], [7.228, 6.12, 15.227], [7.244, 1.079, 19.733], [0.045, 6.316, 19.807], [1.895, 2.436, 21.694], [3.491, 9.817, 15.254], [3.645, 2.761, 23.51], [3.644, 1.321, 21.985], [3.306, 7.49, 17.957], [7.145, 8.009, 23.511], [1.894, 5.162, 21.5], [1.895, 9.158, 23.084], [9.044, 8.939, 18.564], [1.901, 7.962, 16.192], [0.144, 6.572, 21.983], [5.396, 9.158, 23.086], [0.143, 1.322, 21.984], [1.894, 7.688, 21.692], [3.644, 10.452, 23.46], [1.198, 8.413, 13.651], [0.894, 3.233, 16.519], [2.105, 10.255, 19.418], [1.485, 0.858, 15.11], [7.144, 1.322, 21.985], [3.644, 6.573, 21.983], [7.143, 7.757, 18.109], [10.263, 9.302, 16.13], [6.452, 2.732, 17.092], [8.74, 0.104, 16.045], [9.14, 3.428, 15.147], [8.864, 0.083, 19.429], [0.191, 0.829, 19.798], [10.181, 2.509, 12.663], [5.229, 7.054, 17.267], [7.528, 8.931, 16.294], [2.72, 4.166, 16.679], [4.882, 4.581, 13.792], [3.276, 1.078, 16.206], [5.862, 10.195, 14.316], [5.095, 1.309, 17.538], [1.083, 4.391, 14.092], [7.117, 8.147, 14.553], [3.819, 9.338, 18.64], [0.067, 4.498, 12.203], [7.082, 6.926, 11.618], [1.383, 9.521, 15.175]]}, "structure_after_r2SCAN": {"cell_angstrom": [10.5, 10.5, 29.0], "elements": "O Si Si O O O Si O O O O Si O Si Si O Si Si O O O Si Si O O O O O O O O O Si O O O Si Si O O O Si O O O O Si O Si O Si O O O O Si O O Si Si O O Si Si O O Si O Si O O O Hf O O Hf O O Hf O O O Hf Hf Hf O O Hf O O Hf O O Hf O O O Hf O O O O O O Hf Hf O O O O O O O O O O O Hf Hf O O O O O O Hf Hf O O Hf O O Hf Hf Hf O O O O Hf O Hf Hf Hf O Sc Sc O Ga O O O O Sc O Sc O O O Sc O Sc O Ga", "tags": "11011110011110101111101110110111100101000000001100000110011111001001000012212211222112212211122211111112211121121222122111212212221122222111122111111111111111111111", "positions_angstrom": [[1.736, 2.556, 9.689], [2.08, 8.249, 9.559], [0.545, 3.571, 9.088], [3.024, 2.659, 14.756], [10.469, 4.42, 10.264], [9.457, 0.664, 13.885], [3.793, 3.285, 13.401], [4.433, 6.752, 5.502], [5.133, 9.379, 5.997], [7.885, 9.183, 10.249], [4.828, 5.472, 9.718], [7.901, 5.677, 11.115], [2.979, 5.938, 15.674], [8.955, 9.348, 7.138], [4.419, 9.206, 13.967], [5.259, 4.156, 5.557], [0.554, 7.838, 12.115], [8.001, 8.42, 11.663], [1.06, 6.322, 12.42], [4.487, 2.121, 9.876], [7.435, 1.528, 12.505], [8.358, 6.497, 8.392], [3.799, 9.962, 11.186], [5.196, 3.921, 16.235], [2.946, 3.191, 11.978], [4.256, 7.725, 7.939], [8.774, 6.45, 9.942], [8.73, 5.128, 12.352], [6.817, 6.023, 8.315], [5.122, 2.393, 13.177], [9.484, 7.925, 12.044], [5.085, 7.736, 14.252], [5.638, 0.934, 9.604], [9.848, 2.943, 8.114], [9.446, 10.3, 8.352], [2.811, 0.735, 11.322], [4.066, 5.213, 5.936], [3.0, 2.205, 10.651], [5.896, 3.523, 7.968], [5.955, 1.586, 6.042], [10.474, 4.151, 5.825], [6.244, 3.152, 6.422], [1.408, 8.662, 8.175], [2.59, 8.597, 5.934], [10.284, 9.016, 6.212], [8.441, 7.936, 7.712], [6.244, 1.333, 13.605], [9.404, 0.585, 11.005], [6.064, 0.06, 6.656], [7.864, 3.404, 6.235], [1.165, 8.214, 6.642], [2.559, 4.74, 5.488], [1.379, 4.453, 7.991], [7.274, 1.163, 9.566], [5.321, 10.426, 10.848], [1.242, 4.994, 6.439], [0.971, 6.608, 6.471], [2.52, 6.686, 9.535], [9.045, 1.304, 12.43], [8.526, 0.101, 9.726], [3.69, 9.062, 12.514], [7.063, 4.479, 10.358], [9.262, 3.897, 6.9], [3.867, 6.323, 8.728], [3.359, 9.151, 9.883], [5.434, 0.229, 8.156], [4.122, 8.143, 6.341], [1.076, 8.513, 10.781], [6.134, 4.733, 9.029], [9.126, 5.378, 7.542], [7.634, 10.082, 6.499], [3.843, 5.244, 7.534], [0.304, 2.398, 14.398], [4.922, 7.482, 21.298], [4.92, 10.206, 21.104], [-0.306, 1.934, 17.807], [8.421, 7.482, 21.296], [6.673, 4.996, 23.059], [-0.347, 7.632, 17.226], [6.096, 8.961, 18.849], [8.424, 10.205, 21.104], [-0.329, 2.555, 23.109], [8.421, 3.703, 22.686], [8.593, 4.889, 15.647], [4.926, 0.038, 18.925], [3.17, 4.996, 23.059], [8.419, 2.231, 21.296], [4.979, 5.617, 15.317], [3.17, 7.804, 23.111], [6.671, 2.554, 23.114], [1.27, 6.426, 14.535], [10.129, 3.541, 19.003], [8.545, 0.955, 17.211], [8.423, 8.952, 22.688], [-0.328, 7.804, 23.11], [-0.328, 10.247, 23.061], [9.891, 6.422, 15.149], [1.36, 4.884, 19.03], [1.053, 5.78, 17.22], [8.553, 6.267, 17.32], [6.915, 6.188, 19.347], [7.934, 3.789, 17.34], [6.862, 1.501, 15.104], [-0.33, 4.997, 23.059], [1.422, 3.702, 22.685], [8.519, 4.991, 18.994], [2.441, 3.563, 18.061], [1.064, 8.296, 18.466], [6.671, 10.245, 23.061], [3.167, 0.867, 19.548], [7.618, 9.179, 13.024], [8.423, 4.956, 21.101], [1.403, 0.764, 17.426], [1.422, 10.205, 21.104], [4.922, 4.956, 21.103], [4.922, 2.231, 21.298], [2.878, 6.299, 19.25], [4.922, 3.703, 22.686], [6.671, 6.367, 21.585], [6.992, 5.76, 14.888], [6.788, 0.954, 19.374], [-0.378, 6.132, 19.436], [1.422, 2.231, 21.296], [3.444, 9.676, 15.159], [3.171, 2.555, 23.112], [3.171, 1.116, 21.587], [2.935, 7.345, 17.551], [6.672, 7.804, 23.113], [1.42, 4.956, 21.102], [1.422, 8.952, 22.686], [8.669, 8.676, 18.31], [1.539, 7.96, 16.003], [-0.33, 6.366, 21.585], [4.922, 8.953, 22.688], [-0.33, 1.116, 21.586], [1.421, 7.483, 21.294], [3.171, 10.246, 23.062], [1.087, 8.408, 13.544], [0.497, 2.986, 16.311], [1.648, 10.104, 19.03], [1.385, 0.726, 14.812], [6.67, 1.117, 21.587], [3.171, 6.367, 21.585], [6.81, 7.56, 17.806], [9.901, 9.255, 15.931], [6.369, 2.434, 16.829], [8.274, -0.161, 15.506], [9.018, 3.29, 14.701], [8.3, -0.207, 19.109], [-0.335, 0.598, 19.407], [10.155, 2.526, 12.412], [4.975, 6.924, 17.035], [7.244, 8.603, 15.906], [2.263, 4.068, 16.241], [4.195, 4.812, 13.65], [3.066, 0.912, 16.071], [5.504, 10.394, 13.751], [4.829, 1.126, 17.192], [1.075, 4.384, 14.157], [7.071, 7.678, 14.184], [3.412, 9.225, 18.176], [0.062, 4.524, 12.154], [7.093, 7.022, 11.727], [0.99, 9.497, 15.026]]}, "run_times": ["melt and quench of 2 cells with the learned potential PET-MAD, 64 runs (164 atoms): 4,152 to 5,146 s each on 4 vCPUs (AMD EPYC).", "r²SCAN relaxation, 127 runs (164 atoms): 97 to 1,127 s each on 16 vCPUs (AMD EPYC, Intel Xeon).", "HSE06 single point, 4 runs (164 atoms): 407 to 981 s each on 16 vCPUs (AMD EPYC, Intel Xeon)."]}